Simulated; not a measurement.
{"formula": "K2Te2", "space_group": "P-62m", "property": "lattice thermal conductivity", "of": {"temperature_K": 300}, "method": {"name": "the phonons' Boltzmann equation with three-phonon, four-phonon and isotope scattering, and wave-like tunnelling between branches, on forces from r²SCAN+rVV10", "program": "The DFT code, phono3py 4.13 and FourPhonon 1.3, with our own scripts for the force constants", "known_error": "In our tests near 300 K, some in PBEsol, crystals that were too anharmonic for this method or had imaginary modes came out at 0.3 to 4 times the measured value."}, "notes": ["An element's sites are numbered in the order in which the structure lists them.", "Wavevectors q are in the reciprocal axes of the conventional cell.", "The values leave out spin–orbit coupling.", "The remaining notes are on the crystal's structure and ground state.", "A real form can lie above another if it is made at high pressure or temperature. DFT can also misrank two forms, as r²SCAN puts rutile above anatase, and hcp Co above bcc.", "With spin–orbit coupling a gap in r²SCAN+rVV10 is usually too narrow, so it needn't be nearer the real one than the gap without."], "caution": "Some of these results are doubtful; see the notes after them.", "values": {"conductivity_W_per_m_K": null}, "structure": {"cell": {"a": 9.464, "c": 6.473}, "sites": [["K", "3f", 0.3198, 0, 0], ["K", "3g", 0.6536, 0, 0.5], ["Te", "2e", 0, 0, 0.284], ["Te", "4h", "1/3", "2/3", 0.2172]], "relaxed_in": "r²SCAN+rVV10", "starting_structure": "a calculated one from the Materials Project"}, "ground_state": {"method": "r²SCAN+rVV10", "program": "dft", "energy_above_hull_meV_per_atom": 22, "magnetic_order": "none"}, "notes_on_the_results": {"notes": ["The conductivity isn't settled, since in displacements as large as thermal motion's at 300 K the cubic forces are 33.9% of the harmonic ones, and we trust force constants of the lattice at rest only up to 30%. The fitted force constants give no imaginary phonon.", "Its phonons' widths are on average 9.6% of their frequencies, where we trust this perturbation theory only up to 8%. Without four-phonon scattering, whose calculated rates are unsure once they are so high, the mean width would be 6.2%. The solution itself came to 0.50 W/(m K), as a mean over directions. That and the figures below may be far off, and count as no values. In our tests, crystals that were too anharmonic mostly came out at 0.4 to 0.9 times their measured conductivities, but CuI at 4 times. The force constants were fitted to the forces in 90 randomly displaced supercells, with Born charges found by perturbation theory with r²SCAN.", "By direction, the solution came to 0.51 W/(m K) in the plane of a and b, and 0.47 along c.", "The heat capacity is 0.97 MJ/(m³ K). In displacements as large as classical thermal motion's, the cubic forces are 34% of the harmonic ones. The strongest bonds set that figure, which says little of a loosely held atom. Over all the modes, most of which carry little heat, the phonons' widths are on average 9.6% of their frequencies, and would be 6.2% without four-phonon scattering. Four-phonon collisions make 28% of the scattering of those that carry the heat.", "Half of the heat is carried by phonons below 21 cm⁻¹, and nine tenths below 56, in a spectrum that reaches 183 and whose widest gap runs from 149 to 170. Half is carried by free paths of over 15 nm, in modes that hold 0.77% of the heat capacity. Half is carried by phonons that are faster than 1.3 km/s, and half by those that live longer than 7.9 ps. These medians follow whichever modes still carry the heat, so more scattering can raise them.", "By frequency, in steps of 10 cm⁻¹ from zero, the shares of the heat are 14, 31, 24, 9, 7, 9 and 2%, with 5% above 70. By branch, counted from the lowest at each wavevector, the first 6 carry 33, 15, 23, 3, 2 and 2%, and the other 30 together 23%.", "These are the 8 modes with the largest shares of the heat on this mesh of 891 wavevectors, each with its number of equivalent wavevectors, its frequency, speed and lifetime, and their joint share: branch 3 at q = (1/9, 0, 0), ×6, 12 cm⁻¹, 2.7 km/s, 56 ps, 9.7%; branch 1 at q = (1/9, 0, 0), ×6, 6 cm⁻¹, 1.3 km/s, 190 ps, 7.9%; branch 3 at q = (1/9, 1/9, 0), ×6, 21 cm⁻¹, 2.7 km/s, 22 ps, 2.9%; branch 3 at q = (1/9, 0, 1/11), ×12, 18 cm⁻¹, 2.7 km/s, 7.9 ps, 2.5%; branch 1 at q = (1/9, 0, 1/11), ×12, 9 cm⁻¹, 1.5 km/s, 28 ps, 2.5%; branch 2 at q = (1/9, 0, 0), ×6, 7 cm⁻¹, 1.6 km/s, 40 ps, 2.3%; branch 1 at q = (2/9, 1/9, 0), ×12, 15 cm⁻¹, 1.2 km/s, 46 ps, 2.1%; branch 2 at q = (1/9, 0, 1/11), ×12, 11 cm⁻¹, 1.7 km/s, 14 ps, 1.8%. The modes nearest Γ also stand for the longer waves that the mesh misses, so their shares, and those of the lowest frequencies, depend on the mesh. The four-phonon rates are sampled at random, so the lifetime and share of a mode that is scattered mostly that way can be far off.", "It would be 65% higher without four-phonon scattering, the same with one isotope of each element, and the same by relaxation times, which treat every collision as resisting the flow. The rise without four-phonon scattering is more than those collisions' share suggests, partly since it rests on modes with little other scattering, which are sampled coarsely. Tunnelling between modes gives 18% of it, or 0.09 W/(m K), which is left out of the shares of the heat above. Our own correction for the longest sound waves, which phono3py's mesh samples poorly, gives 10% of the conductivity. In grains of 100 nm, whose walls scatter every phonon, it is 0.40 W/(m K), or 80% as much. That includes 0.09 W/(m K) of tunnelling, which was calculated again with the walls' scattering added to the modes' widths. Of the heat in those grains, tunnelling aside, half is carried below 26 cm⁻¹ and nine tenths below 59, and the lowest three branches carry 62%. With tunnelling, the conductivity within such a grain is 0.38 W/(m K) along a, 0.38 along b and 0.44 along c. Tunnelling isn't calculated again for the mean values without four-phonon scattering and with one isotope of each element, but is held at 0.09 W/(m K).", "By the fitted force constants, the lowest optical mode at Γ is 32 cm⁻¹, moving the atoms mostly perpendicular to c, with 89% of its kinetic energy on Te (60% on Te1 and 28% on Te2) and 11% on K (11% on K1); and the lowest mode of the waves that double the cell, at M, is 28 cm⁻¹, moving the atoms mostly along c, with 86% of its kinetic energy on Te (53% on Te1 and 33% on Te2) and 14% on K. Under 40 cm⁻¹ the fit can be off by tens of cm⁻¹, and can hide a weak instability. A mode can be low because its atoms are heavy, so these shares needn't show which atom is held most loosely.", "At 300 K its phonons are strongly damped. Heat then also shifts their frequencies, which is left out, and can change the value by a third or more.", "A separate calculation of its harmonic spectrum, by frozen waves, found no imaginary mode at its own wavevectors.", "The remaining notes are on the crystal's structure and ground state.", "The crystal lies 22 meV per atom above another structure of this formula, one built by analogy with a form of RbTe, in space group Pbam.", "In r²SCAN+rVV10, a gap as narrow as this crystal's is often half the real one, or less."]}, "run_times": {"this_property": ["Drawing of randomly displaced supercells: 1 s on 4 vCPUs (AMD EPYC).", "r²SCAN+rVV10 single point, 94 runs: from 10 s (36 atoms, 12 k-points) to 1.9 min (60 atoms, 18 k-points) on 16 vCPUs, summing to 78 min.", "r²SCAN DFPT permittivity and Born charges with their ground state (12 atoms, 80 k-points, 324-point k-mesh for the density and further k-points of its own for the field's response): 4.2 min on 16 vCPUs (Intel Xeon).", "phono3py and FourPhonon, phonon Boltzmann transport with three-phonon scattering and randomly sampled four-phonon processes, after a fit of force constants to given forces (12 atoms, 891 three-phonon q-points): 2.4 min on 16 vCPUs (AMD EPYC).", "Together these used 22 vCPU-hours."]}}